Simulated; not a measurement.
{"formula": "Y6Co2In", "space_group": "Immm", "property": "relaxed structure and formation energy", "method": {"name": "r²SCAN", "program": "dft", "known_error": "On magnetic metals in our tests, it missed measured formation enthalpies by 0.08 eV per atom and volumes by 2% on average. Its competing phases and elements may have used any of our builds. Put on one zero, their energies agreed within 0.13 meV per atom in nine of ten, but about one magnetic run in fifty ended in another state."}, "notes": ["A learned potential took the relaxation's first steps, and DFT finished it. No distortion of lower symmetry was looked for, except any that an order of spins or orbitals brings, so the crystal may be unstable against one.", "The hull is built from a list of measured and predicted phases of these elements, in the same method. Most of those were relaxed by a learned potential and then loosely by DFT, which in a few left the potential's cell as it was.", "In our tests the cohesive energies of 22 transition metals missed by 0.4 eV per atom on average, and a compound carries its elements' errors in proportion.", "The states at the Fermi level are averaged over about 0.1 eV.", "A label such as Y1 counts that element's sites, in the structure's order.", "The formation energy is relative to hcp Y (ferromagnetic in r²SCAN, unlike the real metal; the moments lower that metal by about 40 meV per Y atom), ferromagnetic fcc Co (lower in r²SCAN than its usual form) and tetragonal In.", "Our list of phases has no other structure of this formula, so none was compared.", "The relaxed crystal is itself among the listed phases, one from the Materials Project.", "r²SCAN puts the magnetic metals Cr, Fe and Co too low in energy beside many of their compounds, so one that has been made can seem unstable, most of all where that element is among its competing phases. In our tests, the formation energies of CoSb, Co₂P, Zr₂Co, HfCo₂, FeGe, FeSi and Cr₃Si lay about 0.1 to 0.2 eV per atom above measured ones, but those of Pt's alloys with Cr or Fe (CrPt₃, FePt, FePt₃ and Fe₃Pt) lay about as far below.", "r²SCAN can give a metal moments that are too large, or that the real one lacks, and can choose the wrong order."], "structure": {"cell": {"a": 9.554, "b": 9.715, "c": 10.022}, "sites": [["Y", "8l", 0, 0.2869, 0.2276], ["Y", "8m", 0.2012, 0, 0.1827], ["Y", "8n", 0.2897, 0.3142, 0], ["Co", "4g", 0, 0.1148, 0], ["Co", "4i", 0, 0, 0.3922], ["In", "2b", 0, 0.5, 0.5], ["In", "2d", 0.5, 0, 0.5]], "relaxed_in": "r²SCAN", "before_relaxation": {"source": "a calculated one from the Materials Project", "space_group": "Immm", "cell": {"a": 9.554, "b": 9.719, "c": 10.012}, "sites": [["Y", "8l", 0, 0.2875, 0.2281], ["Y", "8m", 0.2008, 0, 0.1825], ["Y", "8n", 0.2896, 0.3147, 0], ["Co", "4g", 0, 0.1152, 0], ["Co", "4i", 0, 0, 0.392], ["In", "2b", 0, 0.5, 0.5], ["In", "2d", 0.5, 0, 0.5]]}}, "values": {"formation_energy_eV_per_atom": -0.228, "energy_above_hull_meV_per_atom": 13, "cohesive_energy_eV_per_atom": 4.29, "band_gap_eV": 0.0, "states_at_fermi_level_per_eV_per_atom": 0.67, "unenhanced_sommerfeld_coefficient_mJ_per_K2_per_mol_of_atoms": 1.57, "density_g_per_cm3": 5.47, "volume_Å3_per_atom": 25.84, "magnetic_order": "ferrimagnetic", "kind_of_order_is_decided_in_this_method": true, "net_moment_μB_per_formula_unit": 0.38, "dimensions_of_bonding": 3, "is_polar": false, "nearest_neighbours_Å": {"Co–Co": 2.16, "Y–Co": 2.83, "Y–In": 3.08}, "neighbours": {"Y1": "2 Co at 2.83 and 3.24 Å, 2 In at 3.08 and 3.43 Å and 8 Y at 3.42 to 3.64 Å", "Y2": "3 Co (1 at 2.85 and 2 at 2.88 Å), 1 In at 3.39 Å and 9 Y (2 at 3.42, 2 at 3.64 and 5 at 3.66 Å)", "Y3": "3 Co (2 at 2.91 and 1 at 3.38 Å, the nearest two 44° apart), 2 In at 3.30 and 3.65 Å and 9 Y at 3.53 to 3.66 Å", "Co1": "1 Co at 2.23 Å and 8 Y (2 at 2.83, 4 at 2.88 and 2 at 3.38 Å)", "Co2": "1 Co at 2.16 Å and 8 Y (2 at 2.85, 4 at 2.91 and 2 at 3.24 Å)", "In1": "12 Y (4 at 3.39, 4 at 3.43 and 4 at 3.65 Å) [icosahedron]", "In2": "8 Y (4 at 3.08 and 4 at 3.30 Å)"}, "shortest_distances_of_other_pairs_Å": {"Co–In": 3.74}, "lowest_mixture_of_other_formulas": [{"formula": "Y12Co5In", "space_group": "Immm", "share_of_atoms": 0.714, "formation_energy_eV_per_atom": -0.167, "structure_is_from": "Alexandria"}, {"formula": "Y8CoIn3", "space_group": "P6_3mc", "share_of_atoms": 0.286, "formation_energy_eV_per_atom": -0.428, "structure_is_from": "the Materials Project"}], "energy_above_that_mixture_meV_per_atom": 13}, "run_times": {"relaxation_and_ground_state": ["The learned potential PET-OMat, first guess at the structure, which DFT may not use (18 atoms): 8 s on 4 vCPUs (AMD EPYC).", "r²SCAN single point, 16 runs: from 16 s (18 atoms, 72 k-points, light settings) to 4.7 min (36 atoms, 96 k-points, spin-polarised) on 4 vCPUs, summing to 26 min.", "r²SCAN single point, 3 runs (36 atoms, 48 k-points, spin-polarised, light settings): 27 s to 2.0 min each on 16 vCPUs (AMD EPYC), summing to 3.7 min.", "r²SCAN relaxation (18 atoms, 96 k-points, spin-polarised, 6 steps): 14 min on 4 vCPUs (AMD EPYC 7R43).", "r²SCAN relaxation (36 atoms, 54 k-points, spin-polarised, 5 steps): 65 s on 16 vCPUs (AMD EPYC).", "r²SCAN single point, 2 runs (spin-polarised, light settings): 8.1 min (36 atoms, 36 k-points) and 8.2 min (18 atoms, 72 k-points) on 4 vCPUs.", "r²SCAN single point, 2 runs (36 atoms, 48 k-points, spin-polarised, light settings): 2.0 to 3.2 min each on 16 vCPUs.", "r²SCAN single point with band energies (18 atoms, 192 k-points, bands at 107 k-points, spin-polarised): 64 s on 16 vCPUs (AMD EPYC).", "Together these used 6.7 vCPU-hours."]}}